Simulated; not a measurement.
{"capacitor": "A film of polar (Pca2₁) HfO₂ (001), 8 cation planes thick, at the polar bulk's lattice, between Pt(111) electrodes", "model": "It's a periodic stack at 0 K, which starts as one domain with abrupt, coherent interfaces, though the search may move their outermost anions. One slab of the electrode joins the film's top to the next image's bottom, which shorts the capacitor. The cell's area is 26.2 Å², each plane has 2 of the film's cations, and the electrodes are strained onto it. Unless a change is named, the film starts stoichiometric, with each face ending in half of a plane of O, one for each outermost cation. Polarisation is counted from the cubic fluorite's, with every O kept between its two planes of cations.", "method": "Plane-wave PAW DFT in VASP 6.6.1 at 520 eV, with 6 irreducible k-points, Gaussian smearing of 0.15 eV and no spin. For each face the learned potential PET-MAD proposed structures, from a basin-hopping search of the registry and the outermost atoms' places, at one orientation of the electrode. Where it found several low ones, they were ranked by three DFT steps each, in a film of 6 cation planes whose middle was held as in the bulk. The whole stack's atoms and its third cell vector were then relaxed in r²SCAN+rVV10, with PET-MAD proposing the steps. Every other method is a single point on that structure. A barrier is the distance from the Fermi level to the film's band edge, extrapolated to its outermost cations along the straight line of the electrostatic potential at its middle's atoms, whose slope is the field. In a polar (001) fluorite that line is fitted with a tail from each face, which falls to 31% a plane, so its field is the one that the middle would have without the faces' distortions. r²SCAN+rVV10's edges are those of a crystal that repeats the film's middle, on a Γ-centred mesh and without spin–orbit coupling. Each other method's edges are those, moved by its difference from r²SCAN+rVV10 in the bulk. r²SCAN+rVV10, PBEsol, LDA and RPBE, whose gaps are too small, are each self-consistent in the whole stack, as is TASK, whose gap is wider. The values with HSE06's edges keep r²SCAN+rVV10's potential and Fermi level in the stack. The polarisation is the Berry phase of the crystal that repeats the middle, and the displacement field adds the electrons' response to the film's field, by PBEsol's optical permittivity. A layer's offset is null where it lacks a fifth or more of the bulk's anions. A contact is a pair within 1.2 times the sum of its covalent radii, and isn't a bond where anions lie between two metals.", "known_errors": "These ideal interfaces miss our marks against measured ones, which are rough, oxidised and full of defects. Our 52 barriers with HSE06's edges are a mean of 0.6 eV (28%) off, counting three that we couldn't calculate as wholly wrong, and their changes between electrodes 0.47 eV (94%), with 71% of signs right. In GaN the Fermi level always came out too near the valence band, by up to 1.2 eV. In our own tests, HSE06 in the whole stack differed from its edges alone by a mean of 0.15 eV, and by up to 0.7 (25%). An electrode twice as thick moved two stacks' barriers by up to 0.07 eV (3%), and Quantum ESPRESSO matched VASP's PBEsol barriers to a mean of 0.01 eV (under 1%). The barriers' changes on switching also miss our mark. Eight are a mean of 0.7 eV (130%) from measured ones, which is worse than guessing no change. SrRuO₃'s screening length on BaTiO₃ is 2.1 and 3.4 times two measured ones. An electrode twice as thick moved two stacks' changes by 0.05 eV (14 and 10%). Faces of nearly the same energy can have very different barriers, and the search can miss a lower one. Between HfO₂, Hf₀.₅Zr₀.₅O₂ and ZrO₂ on one electrode, beyond the usual shift between those films, 30% of the barriers differed by over 0.25 eV (14% of their mean), and the worst by 2.5 eV, which can reverse the change on switching. So such a difference may come from the face that was found, and not from the film or electrode.", "numerical_checks": "The relaxation took 11 DFT points, and left a largest force of 0.013 eV/Å. With the faces' tails fitted, r²SCAN+rVV10's voltage across the film, as the top's barrier less the bottom's, is 0.54 V, where a plain line gives 0.25. A single point with spin ended with no moment over 0.05 µB. A finer k-mesh moves PBEsol's barriers by up to 0.009 eV (0.2% of its gap), and the voltage across the film from 0.532 to 0.516 V (by 3%).", "doubts": ["The electrode is strained by up to 6.2%.", "Some of these results are doubtful; see the notes after them."], "the_film's_bulk": {"lattice": "stress-free", "atoms_in_its_cell": 12, "that_cell's_r²SCAN+rVV10_edges_A": [5.221, 5.012, 5.035], "angles_deg": [90.0, 90.0, 90.0], "gaps_eV": {"r²SCAN+rVV10": 4.95, "PBEsol": 4.36, "LDA": 4.28, "RPBE": 4.54, "TASK": 5.82, "HSE06": 6.12}, "the_polar_phase's_r²SCAN+rVV10_polarisation_across_the_film_uC_per_cm2": 54.8, "its_PBEsol_optical_permittivity": 5.0}, "the_electrodes": {"crystal": "fcc Pt", "face": "Pt(111)", "r²SCAN+rVV10_bulk_a_b_c_A": [3.935, 3.935, 3.935], "principal_strains_to_fit_the_film_percent": [4.0, -6.2], "atomic_planes": 5, "atoms_in_its_first_plane": {"Pt": 4}}, "on_switching": {"about": "The downward state is the upward one inverted. Each polarity has its own lowest interfaces, so these include any change in their bonding or registry, which a real electrode may not follow. The effective screening length is ε₀ times the barrier's change over the displacement field's, and is negative where that bonding outweighs the imperfect screening.", "either_electrode": {"electron_barrier_with_the_polarisation_pointing_away_less_towards_it_eV": {"r²SCAN+rVV10": -0.54, "PBEsol": -0.53, "LDA": -0.52, "RPBE": -0.54, "TASK": -0.57, "the_methods_agree_in_sign": "yes", "PBEsol_on_a_finer_k-mesh": -0.52}, "r²SCAN+rVV10_effective_screening_length_A": -0.04}}, "polarised_upwards": {"outcome": "It stays polar, with 108% of the bulk's polarisation across its middle.", "between_the_outermost_cation_planes_A": 17.45, "barriers_at_the_bottom_and_top_eV": {"HSE06's edges on r²SCAN+rVV10's line-up": {"for_electrons": [3.41, 3.95], "for_holes": [2.75, 2.21]}, "r²SCAN+rVV10": {"for_electrons": [2.99, 3.53], "for_holes": [2.0, 1.46]}, "PBEsol": {"for_electrons": [2.62, 3.15], "for_holes": [1.78, 1.25]}, "LDA": {"for_electrons": [2.55, 3.07], "for_holes": [1.77, 1.25]}, "RPBE": {"for_electrons": [2.75, 3.29], "for_holes": [1.83, 1.29]}, "TASK": {"for_electrons": [3.59, 4.16], "for_holes": [2.27, 1.7]}, "PBEsol_on_a_finer_k-mesh": {"for_electrons": [2.63, 3.15], "for_holes": [1.77, 1.26]}}, "upward_field_in_the_film_MV_per_cm": {"r²SCAN+rVV10": 3.1, "PBEsol": 3.0, "LDA": 3.0, "RPBE": 3.1, "TASK": 3.3}, "r²SCAN+rVV10_in_the_middle": {"upward_polarisation_of_its_structure_at_no_field_uC_per_cm2": 59.1, "upward_displacement_field_uC_per_cm2": 60.5, "strain_across_the_film_percent": -0.3}, "r²SCAN+rVV10_cation_planes_from_the_bottom": {"height_A": [0.0, 2.49, 5.02, 7.53, 10.05, 12.55, 15.03, 17.45], "cations'_offset_above_their_layer's_anions_A": [null, 0.3, 0.31, 0.31, 0.31, 0.32, 0.34, null], "that_offset_in_the_bulk_A": [0.29, 0.29, 0.29, 0.29, 0.29, 0.29, 0.29, 0.29], "states_at_the_Fermi_level_per_eV_and_cation": [0.047, 0.003, 0.00023, 1.9e-05, 3.5e-05, 0.00039, 0.0041, 0.053], "cations'_mean_Bader_charge_e": [2.61, 2.66, 2.65, 2.66, 2.66, 2.66, 2.66, 2.49]}, "r²SCAN+rVV10_interfaces": {"bottom": {"outermost_cations_to_the_electrode's_first_plane_A": 3.14, "that_plane's_buckling_A": 0.08, "outermost_non-metals'_heights_beyond_those_cations_A": {"O": [1.18, 1.18]}, "contacts_from_the_film_to_the_electrode": [{"pair": "O–Pt", "per_nm2": 7.6, "shortest_and_mean_A": [1.99, 2.0]}, {"pair": "Hf–Pt", "per_nm2": 22.9, "shortest_and_mean_A": [3.35, 3.53]}], "Bader_charge_of_the_electrode's_nearer_half_e_per_nm2": 1.03, "outermost_non-metals'_mean_Bader_charges_e": {"O": -1.11}, "search": "PET-MAD relaxed 192 structures, and DFT tried 3. In J/m² over the chosen one they had 0.00, 0.10, 0.36 in r²SCAN+rVV10, roughly, and 0.00, 0.27, 0.30 on PET-MAD."}, "top": {"outermost_cations_to_the_electrode's_first_plane_A": 2.36, "that_plane's_buckling_A": 0.01, "outermost_non-metals'_heights_beyond_those_cations_A": {"O": [0.18, 0.19]}, "contacts_from_the_film_to_the_electrode": [{"pair": "O–Pt", "per_nm2": 7.6, "shortest_and_mean_A": [2.19, 2.19]}, {"pair": "Hf–Pt", "per_nm2": 30.6, "shortest_and_mean_A": [2.93, 3.01]}], "Bader_charge_of_the_electrode's_nearer_half_e_per_nm2": -2.74, "outermost_non-metals'_mean_Bader_charges_e": {"O": -1.18}, "search": "Of 192 structures relaxed on PET-MAD, no other was distinct and low enough to try in DFT."}}, "r²SCAN+rVV10_structure": {"formula": "O32Hf16Pt20", "cell_A": [[0.0, 5.012, 0.0], [-5.221, 0.0, 0.0], [-1.09, 2.246, 32.622]], "atoms_x_y_z_A": "Pt -1.44 1.81 -5.55; Pt -4.05 1.74 -5.55; Pt -2.67 4.33 -5.52; Pt -0.06 4.23 -5.52; Pt -1.35 4.15 -3.18; Pt -3.96 4.33 -3.17; Pt -0.18 1.63 -3.11; Pt -2.78 1.85 -3.10; O -3.94 4.36 -1.18; O -1.33 4.09 -1.18; Hf -2.69 3.13 0.00; Hf -0.09 0.29 0.00; O -4.44 2.06 0.60; O -1.83 1.36 0.61; O -3.78 4.42 1.26; O -1.17 4.00 1.26; Hf -4.96 3.02 2.49; Hf -2.35 0.38 2.50; O -3.20 2.09 3.15; O -0.59 1.32 3.15; O -3.90 4.42 3.75; O -1.29 4.00 3.75; Hf -2.70 3.05 5.02; Hf -0.09 0.35 5.02; O -4.47 2.08 5.66; O -1.86 1.32 5.66; O -3.77 4.42 6.27; O -1.16 3.99 6.27; Hf -2.35 0.35 7.53; Hf -4.97 3.04 7.53; O -3.20 2.08 8.18; O -0.59 1.31 8.18; O -3.90 4.41 8.78; O -1.29 3.98 8.78; Hf -2.70 3.03 10.04; Hf -0.09 0.34 10.05; O -4.48 2.08 10.67; O -1.87 1.29 10.67; O -3.78 4.41 11.30; O -1.16 3.97 11.30; Hf -2.35 0.34 12.55; Hf -4.96 3.02 12.55; O -3.16 2.11 13.12; O -0.55 1.25 13.12; O -1.27 3.95 13.82; O -3.88 4.42 13.83; Hf -2.73 3.01 15.03; Hf -0.12 0.34 15.03; O -4.58 2.18 15.46; O -1.98 1.17 15.46; O -3.85 4.44 16.37; O -1.24 3.91 16.37; Hf -2.35 0.35 17.45; Hf -4.96 2.99 17.45; O -0.47 1.14 17.63; O -3.09 2.20 17.64; Pt -3.20 1.93 19.81; Pt -1.35 3.90 19.81; Pt -3.96 4.42 19.81; Pt -0.59 1.37 19.81; Pt -5.20 3.99 22.29; Pt -2.58 4.23 22.29; Pt -1.09 1.49 22.31; Pt -3.70 1.71 22.31; Pt -1.24 4.02 24.69; Pt -3.85 4.10 24.70; Pt -5.06 1.58 24.71; Pt -2.45 1.52 24.71"}}, "notes_on_the_results": {"doubts": ["In this stack, the bottom electrode's planes 1 and 2, counted from the film, slid over the next by up to 0.8 Å, out of its crystal's stacking.", "In this stack, the top electrode's planes 1 and 2, counted from the film, slid over the next by up to 0.9 Å, out of its crystal's stacking."]}, "run_times": ["r²SCAN+rVV10 relaxation of the film's bulk crystal in VASP (12 atoms): 678 s on 32 vCPUs (AMD EPYC).", "r²SCAN+rVV10, PBEsol, LDA, RPBE, TASK band edges of the film's bulk crystal in VASP (12 atoms): 100 s on 32 vCPUs (AMD EPYC).", "HSE06 band edges of the film's bulk crystal in VASP (12 atoms): 1,671 s on 32 vCPUs (AMD EPYC).", "r²SCAN+rVV10 Berry phases and PBEsol optical permittivity of the film's bulk crystal in VASP (12 atoms): 1,045 s on 32 vCPUs (AMD EPYC).", "r²SCAN+rVV10 relaxation of an electrode's bulk crystal in VASP (4 atoms): 309 s on 16 vCPUs (AMD EPYC).", "search for an interface's structure with the learned potential PET-MAD, 2 runs (44 atoms): 318 to 345 s each on 32 vCPUs (AMD EPYC).", "first relaxation of a capacitor with the learned potential PET-MAD, 4 runs (56 to 68 atoms): 12 to 18 s each on 8 vCPUs (AMD EPYC, Intel Xeon).", "r²SCAN+rVV10 relaxation of a capacitor in VASP, with steps from PET-MAD, 4 runs (56 to 68 atoms): 720 to 3,016 s each on 32 vCPUs (AMD EPYC, Intel Xeon).", "r²SCAN+rVV10 single point of a capacitor in VASP, with Bader charges by critic2 (68 atoms): 443 s on 32 vCPUs (Intel Xeon).", "PBEsol, LDA, RPBE single points of a capacitor in VASP (68 atoms): 494 s on 32 vCPUs (AMD EPYC).", "PBEsol single point of a capacitor in VASP (68 atoms): 592 s on 32 vCPUs (AMD EPYC).", "r²SCAN+rVV10 single point of a capacitor with spin in VASP (68 atoms): 833 s on 32 vCPUs (AMD EPYC).", "TASK single point of a capacitor in VASP (68 atoms): 596 s on 32 vCPUs (AMD EPYC).", "r²SCAN+rVV10 band edges and Berry phase of a crystal that repeats the film's middle in VASP (12 atoms): 75 s on 32 vCPUs (AMD EPYC)."]}